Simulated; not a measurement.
{"material": "amorphous SiO₂/largely crystalline HfO₂ with an oxide layer of 75% Gd and 25% Th", "family": "dipole layers between amorphous silica and largely crystalline hafnia", "design": {"dopant": "Gd", "codopant": "Th", "share": 25}, "added_cations_1e14_per_cm2": {"Gd": 5.44, "Th": 1.81}, "method": "Learned potentials made this structure. NEP89 quenched the two films, and PET-MAD relaxed them, and then, with every mass set to 25 u, melted the middle of the stack at 5000 K, held it at 3200 K for 4.5 ps, cooled it to 1400 K in 9 ps and then to 100 K, and relaxed it. r²SCAN in VASP at 420 eV (PAW, Γ point, dipole correction) then relaxed it for up to 12 steps, towards 0.12 eV/Å. Atoms tagged 0 stayed where the potentials put them, and those tagged 2 moved as one body. A threshold shift is the vacuum step of a blank, which is the same stack with a layer of HfO₂, less this stack's. The learned potential is poor for open 4f shells, so it melted Y in place of Gd, and only the DFT relaxation tells the two apart. There Gd is trivalent, with its 4f electrons held in the core, so their levels are left out of the gap. Our DFT code has no PAW file of Eu, Gd or Yb with 4f in the core, so VASP calculated these cells. The undoped ones are our DFT code's.", "check_against_measurements": "This method missed its check: for six elements, differences between mean shifts were 0.32 V off, where 0.25 was allowed and predicting no change gives 0.44. That supports a large change's direction, and not its size. The other quantities are unchecked. Measured with Gd alone, in other stacks: about −0.35 V from a cap of unknown dose, though +0.11 V without the gate's silicon overlayer (Caraveo-Frescas et al., Applied Physics Letters, 2012). No measured shift was compared for Th.", "limits": "There is no silicon channel, gate metal or fixed charge, and the layer was put at the interface by hand. The potentials have no explicit long-range electrostatics. PET-MAD's energies favour large dipoles more than r²SCAN's do, so it probably exaggerates differences between layers. The slab's free faces can set its gap. The melt's height is fixed by an assumed volume for each oxide, which the added thickness mostly repeats.", "note": "This is one small glass. Its step scatters from glass to glass by 0.6 to 1.2 V, depending on the layer, so only the mean of many is a prediction. A state's shares are of its weight inside VASP's PAW spheres, and another division would give other shares.", "zero_of_the_shifts": "The blank only adds HfO₂ to HfO₂, which should shift nothing, yet its vacuum step lies 0.26 ± 0.05 V from that of the stack with no layer, for an unknown cause. So the zero of these shifts is unsure by about that much, and those from the blank were mostly more negative than the measured ones.", "threshold_shift_of_all_cells_V": {"mean": -0.355, "standard_error": 0.073, "cells": 128, "mean_from_the_stack_with_no_layer": -0.09}, "r2SCAN": {"vacuum_step_hafnia_less_silica_eV": -1.438, "slab_gap_eV": 4.096, "highest_filled_state_shares": {"O": 0.88, "Si": 0.0, "Hf": 0.06, "Th": 0.01, "Gd": 0.04}, "lowest_empty_state_shares": {"O": 0.18, "Si": 0.01, "Hf": 0.25, "Th": 0.18, "Gd": 0.39}, "threshold_shift_V": -0.155, "largest_force_left_eV_per_angstrom": 0.062, "dopants": {"Gd": {"effective_coordination_number": 4.96, "oxygen_bond_angstrom": 2.272, "share_of_its_oxygens_on_Si": 0.32, "share_of_its_oxygens_on_Hf": 0.71}, "Th": {"effective_coordination_number": 6.32, "oxygen_bond_angstrom": 2.389, "share_of_its_oxygens_on_Si": 0.46, "share_of_its_oxygens_on_Hf": 0.46}}, "Si_O_Si_bridges": 42, "oxygens_on_one_Si": 12, "O_O_bonds": 0}, "structure_from_the_learned_potentials": {"cell_angstrom": [10.5, 10.5, 29.0], "elements": "O O O Si O O Si O O Si Si Si O O Si Si O Si O Si O Si Si Si O O Si O Si O O O Si Si O O Si O O Si O O Si O O O O O O O O O O Si O Si Si O O Si O O O O O O O O Si O O O O O O O Hf Hf Hf Hf Hf Hf O Hf O Hf O O O O Hf O Hf O O O Hf O O Hf O O O O O O Hf Hf O O O O Hf Hf O O O O O O O O O O Hf O O O O O Hf Hf Hf Hf O Hf O Hf O O O O O Hf Th O Gd Gd O O O O O Gd O O Gd O Gd O O O Gd Th O", "tags": "100100001000001110111101111100100010100001000010111100110001100001110101211222212111111212221122221122111111212121212111212221212211222212121221111111111111111111111", "positions_angstrom": [[7.705, 0.338, 13.384], [1.394, 6.51, 7.303], [8.62, 4.161, 5.045], [0.753, 6.819, 10.999], [8.257, 10.079, 8.585], [5.277, 7.773, 5.517], [3.845, 8.242, 6.085], [9.301, 0.424, 6.484], [4.838, 8.317, 10.045], [4.896, 7.31, 8.796], [1.675, 0.043, 8.671], [8.517, 4.153, 8.173], [9.757, 8.275, 7.217], [2.667, 0.768, 7.634], [8.054, 10.487, 10.18], [9.986, 1.832, 17.603], [0.726, 1.815, 18.718], [6.628, 7.547, 6.371], [4.443, 5.912, 9.483], [4.053, 2.462, 11.279], [4.182, 1.811, 9.802], [7.413, 7.382, 12.673], [4.367, 3.67, 6.088], [5.421, 9.13, 11.276], [9.095, 9.846, 11.275], [10.414, 10.296, 13.682], [8.601, 5.346, 11.022], [0.986, 8.054, 11.984], [2.022, 5.938, 5.92], [6.277, 7.185, 7.938], [4.308, 9.876, 12.15], [3.202, 4.806, 5.954], [3.911, 0.792, 6.623], [8.727, 9.536, 7.135], [6.451, 2.961, 9.382], [3.847, 7.892, 7.689], [8.982, 9.955, 12.936], [3.892, 2.138, 5.665], [4.679, 3.568, 7.677], [0.535, 7.675, 8.023], [0.061, 2.708, 6.214], [10.085, 5.72, 11.633], [7.195, 4.681, 5.716], [7.486, 8.92, 6.303], [1.434, 8.998, 8.267], [0.747, 5.16, 5.203], [8.642, 8.324, 13.301], [3.81, 9.864, 5.842], [0.131, 7.148, 9.519], [8.123, 1.555, 10.638], [6.535, 10.096, 10.608], [3.511, 3.926, 10.99], [7.202, 4.192, 7.254], [10.064, 4.243, 5.865], [7.739, 6.701, 11.252], [3.692, 5.525, 10.899], [5.148, 2.332, 8.606], [7.341, 6.294, 5.654], [0.371, 0.977, 8.47], [7.083, 2.761, 10.865], [2.001, 0.05, 10.238], [2.702, 7.331, 5.331], [9.688, 4.899, 7.316], [8.979, 2.593, 8.29], [5.714, 4.137, 5.238], [2.176, 6.076, 10.811], [5.728, 2.462, 11.772], [8.509, 5.049, 9.472], [9.943, 1.676, 7.338], [6.141, 8.311, 12.491], [5.21, 1.019, 7.619], [3.346, 1.686, 12.483], [9.988, 0.925, 23.955], [1.422, 4.642, 18.192], [8.162, 5.648, 18.89], [1.238, 3.319, 21.939], [2.991, 4.736, 22.42], [1.238, 2.073, 23.527], [8.244, 7.318, 23.53], [8.166, 3.734, 19.798], [6.49, 4.737, 22.419], [4.2, 8.814, 16.04], [5.724, 7.558, 15.944], [6.75, 6.577, 17.366], [3.081, 2.108, 19.88], [2.091, 6.564, 15.452], [0.533, 8.02, 15.341], [8.25, 8.567, 21.947], [7.433, 8.41, 18.161], [1.24, 5.846, 22.139], [9.991, 9.982, 22.433], [1.242, 8.568, 21.946], [0.832, 10.032, 15.672], [3.572, 7.497, 14.523], [9.994, 8.614, 23.909], [2.99, 8.616, 23.903], [8.24, 2.071, 23.525], [2.988, 3.368, 23.895], [1.481, 9.848, 17.716], [3.026, 0.779, 18.361], [9.989, 3.367, 23.9], [4.739, 0.598, 22.136], [4.694, 4.16, 18.537], [0.026, 7.16, 18.853], [5.342, 10.479, 15.621], [2.929, 4.696, 20.316], [5.09, 2.864, 19.922], [1.25, 8.705, 19.51], [4.742, 5.85, 22.132], [10.058, 9.474, 20.256], [6.487, 3.367, 23.891], [4.368, 9.542, 18.018], [2.988, 9.984, 22.429], [3.369, 5.745, 18.502], [2.995, 6.173, 23.948], [5.022, 1.477, 18.316], [8.242, 0.594, 22.14], [10.088, 4.358, 20.272], [6.2, 4.935, 16.31], [2.936, 9.888, 20.175], [2.989, 0.928, 23.951], [9.302, 3.363, 17.873], [1.237, 0.596, 22.142], [4.737, 3.324, 21.936], [6.489, 9.985, 22.428], [5.188, 6.826, 18.793], [6.491, 6.174, 23.947], [2.814, 7.354, 19.745], [8.245, 3.318, 21.938], [8.242, 5.847, 22.136], [9.99, 5.469, 17.841], [4.565, 8.507, 19.789], [4.738, 2.074, 23.521], [4.743, 7.32, 23.526], [9.99, 6.172, 23.952], [9.991, 4.734, 22.424], [7.043, 2.115, 19.555], [1.241, 7.319, 23.531], [6.293, 9.64, 20.27], [6.492, 8.616, 23.9], [0.35, 5.293, 15.873], [4.741, 8.572, 21.944], [6.487, 0.927, 23.949], [1.431, 3.402, 19.843], [5.469, 0.942, 13.694], [2.984, 2.035, 16.783], [8.575, 7.861, 19.851], [2.038, 9.98, 12.215], [8.842, 0.724, 17.691], [0.263, 1.634, 16.14], [2.599, 10.011, 14.981], [5.137, 3.014, 14.523], [8.669, 6.462, 16.575], [9.432, 6.61, 14.672], [3.395, 4.973, 16.462], [6.427, 4.457, 20.411], [6.852, 0.095, 18.345], [2.89, 7.389, 17.088], [1.78, 3.505, 15.734], [7.863, 3.994, 11.617], [7.338, 6.226, 13.79], [4.596, 5.913, 12.175], [4.988, 3.077, 16.697], [4.966, 5.53, 14.335], [2.479, 4.979, 14.216]]}, "structure_after_r2SCAN": {"cell_angstrom": [10.5, 10.5, 29.0], "elements": "O O O Si O O Si O O Si Si Si O O Si Si O Si O Si O Si Si Si O O Si O Si O O O Si Si O O Si O O Si O O Si O O O O O O O O O O Si O Si Si O O Si O O O O O O O O Si O O O O O O O Hf Hf Hf Hf Hf Hf O Hf O Hf O O O O Hf O Hf O O O Hf O O Hf O O O O O O Hf Hf O O O O Hf Hf O O O O O O O O O O Hf O O O O O Hf Hf Hf Hf O Hf O Hf O O O O O Hf Th O Gd Gd O O O O O Gd O O Gd O Gd O O O Gd Th O", "tags": "100100001000001110111101111100100010100001000010111100110001100001110101211222212111111212221122221122111111212121212111212221212211222212121221111111111111111111111", "positions_angstrom": [[7.78, 0.354, 13.355], [1.394, 6.51, 7.303], [8.62, 4.161, 5.045], [0.748, 6.776, 10.985], [8.257, 10.079, 8.585], [5.277, 7.773, 5.517], [3.845, 8.242, 6.085], [9.301, 0.424, 6.484], [4.878, 8.32, 10.033], [4.896, 7.31, 8.796], [1.675, 0.043, 8.671], [8.517, 4.153, 8.173], [9.757, 8.275, 7.217], [2.667, 0.768, 7.634], [8.084, 10.507, 10.166], [10.006, 1.775, 17.441], [0.745, 1.762, 18.56], [6.628, 7.547, 6.371], [4.41, 5.91, 9.441], [4.066, 2.444, 11.288], [4.175, 1.818, 9.799], [7.433, 7.412, 12.622], [4.367, 3.67, 6.088], [5.45, 9.152, 11.246], [9.137, 9.85, 11.234], [10.472, 10.268, 13.618], [8.574, 5.362, 11.01], [0.98, 7.993, 11.989], [2.022, 5.938, 5.92], [6.277, 7.185, 7.938], [4.332, 9.889, 12.114], [3.202, 4.806, 5.954], [3.911, 0.792, 6.623], [8.727, 9.536, 7.135], [6.46, 2.949, 9.371], [3.847, 7.892, 7.689], [9.034, 9.951, 12.892], [3.892, 2.138, 5.665], [4.679, 3.568, 7.677], [0.535, 7.675, 8.023], [0.061, 2.708, 6.214], [10.059, 5.703, 11.646], [7.195, 4.681, 5.716], [7.486, 8.92, 6.303], [1.434, 8.998, 8.267], [0.747, 5.16, 5.203], [8.67, 8.334, 13.25], [3.81, 9.864, 5.842], [0.127, 7.124, 9.512], [8.165, 1.574, 10.634], [6.558, 10.14, 10.607], [3.577, 3.927, 11.035], [7.202, 4.192, 7.254], [10.064, 4.243, 5.865], [7.748, 6.751, 11.182], [3.694, 5.525, 10.872], [5.148, 2.332, 8.606], [7.341, 6.294, 5.654], [0.371, 0.977, 8.47], [7.096, 2.753, 10.849], [2.012, 0.046, 10.235], [2.702, 7.331, 5.331], [9.688, 4.899, 7.316], [8.979, 2.593, 8.29], [5.714, 4.137, 5.238], [2.153, 6.008, 10.793], [5.75, 2.413, 11.745], [8.504, 5.039, 9.469], [9.943, 1.676, 7.338], [6.18, 8.37, 12.478], [5.21, 1.019, 7.619], [3.363, 1.677, 12.497], [9.978, 0.859, 23.761], [1.447, 4.622, 18.046], [8.16, 5.585, 18.685], [1.228, 3.252, 21.746], [2.981, 4.669, 22.227], [1.228, 2.006, 23.333], [8.234, 7.251, 23.336], [8.152, 3.692, 19.604], [6.48, 4.67, 22.226], [4.233, 8.745, 15.919], [5.731, 7.461, 15.759], [6.793, 6.515, 17.171], [3.048, 2.078, 19.738], [2.141, 6.502, 15.304], [0.596, 7.966, 15.217], [8.24, 8.5, 21.754], [7.442, 8.354, 17.879], [1.23, 5.78, 21.946], [9.981, 9.915, 22.239], [1.232, 8.501, 21.753], [0.87, 9.954, 15.605], [3.578, 7.487, 14.389], [9.984, 8.548, 23.716], [2.98, 8.549, 23.709], [8.23, 2.004, 23.331], [2.978, 3.302, 23.702], [1.46, 9.763, 17.615], [2.976, 0.729, 18.252], [9.979, 3.3, 23.707], [4.729, 0.531, 21.943], [4.663, 4.105, 18.396], [0.025, 7.109, 18.682], [5.465, 10.422, 15.621], [2.924, 4.647, 20.154], [5.068, 2.808, 19.758], [1.24, 8.616, 19.391], [4.732, 5.784, 21.938], [10.058, 9.424, 20.099], [6.477, 3.301, 23.697], [4.33, 9.465, 17.868], [2.978, 9.918, 22.236], [3.379, 5.687, 18.336], [2.985, 6.107, 23.755], [4.942, 1.379, 18.246], [8.232, 0.527, 21.947], [10.076, 4.301, 20.087], [6.223, 4.863, 16.166], [2.926, 9.821, 20.023], [2.979, 0.861, 23.758], [9.349, 3.317, 17.686], [1.227, 0.529, 21.948], [4.727, 3.257, 21.743], [6.479, 9.918, 22.235], [5.215, 6.776, 18.606], [6.481, 6.107, 23.754], [2.831, 7.289, 19.565], [8.235, 3.252, 21.745], [8.232, 5.78, 21.943], [10.013, 5.414, 17.67], [4.565, 8.438, 19.605], [4.728, 2.007, 23.327], [4.733, 7.253, 23.333], [9.98, 6.105, 23.759], [9.981, 4.667, 22.231], [7.02, 2.116, 19.262], [1.231, 7.252, 23.338], [6.33, 9.517, 20.051], [6.482, 8.549, 23.707], [0.424, 5.222, 15.735], [4.731, 8.506, 21.751], [6.477, 0.86, 23.756], [1.427, 3.369, 19.668], [5.531, 0.882, 13.642], [2.98, 1.976, 16.664], [8.523, 7.833, 19.652], [2.051, 9.937, 12.23], [8.864, 0.665, 17.54], [0.283, 1.543, 15.989], [2.646, 9.981, 14.928], [5.171, 2.958, 14.392], [8.709, 6.367, 16.373], [9.546, 6.512, 14.46], [3.418, 4.914, 16.285], [6.422, 4.396, 20.234], [6.804, 0.022, 18.04], [2.946, 7.32, 16.933], [1.816, 3.415, 15.475], [7.828, 4.014, 11.606], [7.359, 6.208, 13.682], [4.636, 6.004, 12.082], [5.018, 2.977, 16.58], [5.015, 5.486, 14.224], [2.523, 4.973, 14.024]]}, "run_times": ["melt and quench of 2 cells with the learned potential PET-MAD, 64 runs (165 atoms): 2,091 to 6,829 s each on 4 vCPUs (AMD EPYC, Intel Xeon).", "r²SCAN relaxation in VASP, 128 runs (165 atoms): 1,042 to 4,880 s each on 16 vCPUs (AMD EPYC, Intel Xeon).", "HSE06 single point in VASP, 4 runs (165 atoms): 1,781 to 2,546 s each on 16 vCPUs (AMD EPYC)."]}